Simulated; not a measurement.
{"material": "amorphous SiO₂/largely crystalline HfO₂ with an oxide layer of 75% Sc and 25% Ta", "family": "dipole layers between amorphous silica and largely crystalline hafnia", "design": {"dopant": "Ta", "codopant": "Sc", "share": 75}, "added_cations_1e14_per_cm2": {"Sc": 5.44, "Ta": 1.81}, "method": "Learned potentials made this structure. NEP89 quenched the two films, and PET-MAD relaxed them, and then, with every mass set to 25 u, melted the middle of the stack at 5000 K, held it at 3200 K for 4.5 ps, cooled it to 1400 K in 9 ps and then to 100 K, and relaxed it. r²SCAN at 500 eV (PAW, Γ point, dipole correction) then relaxed it for up to 12 steps, towards 0.12 eV/Å. Atoms tagged 0 stayed where the potentials put them, and those tagged 2 moved as one body. The undoped stacks' and crystalline oxides' values were calculated beforehand in the DFT code, with the same PAW files. A threshold shift is the vacuum step of a blank, which is the same stack with a layer of HfO₂, less this stack's.", "check_against_measurements": "This method missed its check: for six elements, differences between mean shifts were 0.32 V off, where 0.25 was allowed and predicting no change gives 0.44. That supports a large change's direction, and not its size. The other quantities are unchecked. Measured with Sc alone, in other stacks: −0.05 V for a whole film of its oxide, with fixed charge taken out (Adachi et al., ECS Transactions 11(4), 157, 2007).", "limits": "There is no silicon channel, gate metal or fixed charge, and the layer was put at the interface by hand. The potentials have no explicit long-range electrostatics. PET-MAD's energies favour large dipoles more than r²SCAN's do, so it probably exaggerates differences between layers. The slab's free faces can set its gap. The melt's height is fixed by an assumed volume for each oxide, which the added thickness mostly repeats.", "note": "This is one small glass. Its step scatters from glass to glass by 0.6 to 1.2 V, depending on the layer, so only the mean of many is a prediction. A state's shares are as the DFT code divides it among the atoms, and another division would give other shares.", "zero_of_the_shifts": "The blank only adds HfO₂ to HfO₂, which should shift nothing, yet its vacuum step lies 0.26 ± 0.05 V from that of the stack with no layer, for an unknown cause. So the zero of these shifts is unsure by about that much, and those from the blank were mostly more negative than the measured ones. This layer's mean shift is negative from the blank and positive from the stack with no layer, so the calculation doesn't show which way it moves a threshold.", "threshold_shift_of_all_cells_V": {"mean": -0.131, "standard_error": 0.081, "cells": 126, "mean_from_the_stack_with_no_layer": 0.129}, "r2SCAN": {"vacuum_step_hafnia_less_silica_eV": -1.818, "slab_gap_eV": 4.232, "highest_filled_state_shares": {"Si": 0.01, "O": 0.95, "Hf": 0.02, "Ta": 0.0, "Sc": 0.02}, "lowest_empty_state_shares": {"Si": 0.0, "O": 0.39, "Hf": 0.59, "Ta": 0.0, "Sc": 0.01}, "threshold_shift_V": -0.203, "largest_force_left_eV_per_angstrom": 0.558, "dopants": {"Sc": {"effective_coordination_number": 4.97, "oxygen_bond_angstrom": 2.095, "share_of_its_oxygens_on_Si": 0.2, "share_of_its_oxygens_on_Hf": 0.68}, "Ta": {"effective_coordination_number": 4.76, "oxygen_bond_angstrom": 1.929, "share_of_its_oxygens_on_Si": 0.36, "share_of_its_oxygens_on_Hf": 0.36}}, "Si_O_Si_bridges": 43, "oxygens_on_one_Si": 10, "O_O_bonds": 0}, "structure_from_the_learned_potentials": {"cell_angstrom": [10.5, 10.5, 29.0], "elements": "Si O O Si O O Si O O O O O O O O O O O Si Si O Si O O O O Si Si O O Si O O Si Si O Si O Si Si O O O O Si Si O O O O O O O Si Si O O O Si Si Si O O Si O O O Si O O O Si O Hf Hf O Hf O O O Hf O O Hf O O O O O O Hf Hf Hf O O O O Hf O Hf Hf O O Hf Hf O O Hf O Hf Hf O Hf O Hf O Hf O O O O O Hf O O Hf O O O Hf O O O O O O O O O O O Hf O Hf O O Ta O O Ta O O O Sc O Sc O O O O Sc Sc O O Sc Sc", "tags": "1101100101110010011011110110010001000101000001111001001000110110100010101112221221122122211212112222111212211222211211112211221211212112212211121111111111111111111111", "positions_angstrom": [[5.213, 9.395, 11.112], [3.586, 6.894, 9.65], [6.627, 9.704, 5.463], [0.113, 0.863, 11.426], [7.436, 6.088, 12.579], [6.718, 4.893, 7.657], [4.509, 2.993, 8.37], [5.886, 2.912, 9.194], [7.6, 8.615, 7.755], [5.997, 0.492, 15.294], [5.229, 5.504, 11.238], [6.551, 9.371, 10.195], [5.556, 5.339, 5.32], [1.045, 4.351, 5.98], [4.103, 9.907, 10.011], [8.348, 3.036, 8.32], [1.243, 9.675, 5.594], [7.537, 4.552, 10.313], [1.091, 6.192, 11.094], [0.204, 8.68, 6.37], [4.548, 7.986, 11.803], [9.301, 0.323, 14.163], [1.499, 1.019, 12.255], [0.923, 7.55, 10.221], [4.457, 6.346, 7.439], [9.496, 0.574, 12.558], [4.033, 6.566, 11.154], [7.862, 9.688, 6.54], [9.864, 2.401, 6.283], [0.71, 4.882, 10.223], [4.021, 10.445, 8.479], [7.293, 3.114, 5.872], [2.915, 6.08, 5.346], [0.899, 3.297, 9.929], [3.371, 5.82, 8.502], [4.822, 3.277, 6.79], [7.117, 3.914, 8.9], [9.017, 8.446, 9.903], [1.555, 5.878, 6.236], [6.865, 5.806, 11.125], [3.652, 4.265, 8.919], [3.831, 10.454, 5.359], [1.917, 5.953, 7.817], [3.85, 1.557, 8.569], [6.113, 4.17, 6.318], [2.567, 2.228, 12.059], [6.941, 6.927, 9.911], [9.698, 6.295, 14.775], [8.651, 1.567, 14.963], [1.891, 1.73, 6.212], [5.171, 9.845, 7.498], [2.31, 2.878, 10.612], [8.015, 0.734, 7.028], [0.844, 2.901, 6.717], [0.529, 6.426, 13.918], [9.223, 9.119, 5.862], [2.683, 10.059, 7.644], [0.941, 3.118, 8.33], [0.055, 8.773, 9.586], [7.505, 8.34, 9.381], [2.395, 0.167, 6.157], [2.605, 6.106, 11.781], [5.563, 10.162, 12.47], [8.362, 2.306, 6.849], [0.342, 10.179, 10.339], [4.749, 7.971, 5.44], [0.517, 7.113, 5.979], [4.431, 6.442, 5.825], [1.424, 7.83, 13.993], [0.293, 8.938, 7.977], [10.326, 2.269, 10.621], [5.069, 9.499, 5.899], [10.484, 5.411, 17.8], [6.23, 2.224, 19.512], [8.889, 0.573, 18.345], [3.654, 9.201, 21.861], [4.772, 7.452, 22.15], [6.137, 0.449, 23.622], [10.165, 3.942, 20.009], [3.653, 5.706, 21.861], [4.769, 0.451, 22.147], [0.746, 7.925, 16.583], [7.496, 3.869, 19.783], [7.435, 9.195, 23.251], [3.654, 2.203, 21.86], [2.222, 3.701, 19.394], [8.905, 5.698, 21.862], [6.181, 2.195, 21.664], [8.579, 0.445, 23.672], [7.302, 4.311, 15.374], [8.908, 3.929, 18.323], [2.187, 9.199, 23.254], [4.016, 7.442, 18.046], [3.33, 3.953, 23.674], [2.592, 6.017, 18.446], [4.998, 3.936, 20.008], [8.579, 3.944, 23.671], [4.769, 3.954, 22.148], [8.584, 7.447, 23.678], [7.432, 2.194, 23.248], [4.572, 0.609, 13.884], [7.472, 9.856, 17.612], [5.092, 9.196, 17.828], [2.184, 2.201, 23.25], [6.988, 9.18, 15.698], [0.888, 3.952, 23.624], [8.906, 9.195, 21.861], [0.915, 9.254, 19.536], [7.958, 7.513, 16.291], [10.023, 7.447, 22.153], [10.019, 3.946, 22.148], [0.935, 9.19, 21.67], [7.434, 5.696, 23.251], [10.209, 0.493, 20.061], [6.448, 9.263, 19.459], [3.336, 7.454, 23.68], [3.711, 0.224, 18.209], [7.967, 5.627, 18.081], [4.609, 2.18, 18.066], [4.996, 0.394, 19.953], [6.183, 9.193, 21.666], [6.142, 7.447, 23.624], [3.822, 4.127, 18.303], [5.113, 7.484, 19.939], [6.138, 3.95, 23.622], [2.184, 5.702, 23.253], [10.172, 2.2, 18.018], [0.931, 2.195, 21.666], [2.509, 10.39, 16.657], [0.936, 2.21, 19.6], [6.182, 5.697, 21.665], [3.265, 7.432, 16.147], [0.932, 5.695, 21.668], [1.593, 5.385, 14.651], [2.968, 4.25, 16.454], [3.33, 0.453, 23.672], [8.904, 2.194, 21.858], [5.866, 7.842, 14.759], [0.893, 7.446, 23.629], [0.888, 0.451, 23.623], [7.535, 0.573, 19.824], [6.574, 5.836, 19.528], [7.648, 7.654, 19.446], [10.02, 0.446, 22.148], [4.628, 2.681, 14.738], [0.1, 7.416, 19.91], [3.388, 4.104, 14.567], [4.027, 1.68, 12.288], [5.178, 5.682, 18.022], [1.596, 9.197, 15.439], [7.552, 2.311, 17.739], [8.364, 9.53, 14.37], [9.982, 9.392, 18.15], [9.154, 7.346, 17.787], [0.268, 10.378, 14.855], [6.984, 2.452, 15.607], [3.3, 9.602, 14.317], [0.137, 6.166, 12.378], [4.324, 5.565, 14.031], [2.732, 8.775, 18.876], [4.057, 7.583, 14.222], [0.991, 5.555, 19.601], [2.165, 0.673, 19.376], [2.289, 3.33, 13.234], [7.697, 6.099, 14.611], [1.538, 6.031, 16.567]]}, "structure_after_r2SCAN": {"cell_angstrom": [10.5, 10.5, 29.0], "elements": "Si O O Si O O Si O O O O O O O O O O O Si Si O Si O O O O Si Si O O Si O O Si Si O Si O Si Si O O O O Si Si O O O O O O O Si Si O O O Si Si Si O O Si O O O Si O O O Si O Hf Hf O Hf O O O Hf O O Hf O O O O O O Hf Hf Hf O O O O Hf O Hf Hf O O Hf Hf O O Hf O Hf Hf O Hf O Hf O Hf O O O O O Hf O O Hf O O O Hf O O O O O O O O O O O Hf O Hf O O Ta O O Ta O O O Sc O Sc O O O O Sc Sc O O Sc Sc", "tags": "1101100101110010011011110110010001000101000001111001001000110110100010101112221221122122211212112222111212211222211211112211221211212112212211121111111111111111111111", "positions_angstrom": [[5.171, 9.428, 11.088], [3.591, 6.911, 9.637], [6.627, 9.704, 5.463], [-0.024, 1.068, 11.31], [7.366, 6.136, 12.596], [6.718, 4.893, 7.657], [4.509, 2.993, 8.37], [5.889, 2.91, 9.191], [7.6, 8.615, 7.755], [5.817, 0.823, 15.161], [5.187, 5.529, 11.24], [6.53, 9.381, 10.207], [5.556, 5.339, 5.32], [1.045, 4.351, 5.98], [4.058, 9.9, 9.998], [8.348, 3.036, 8.32], [1.243, 9.675, 5.594], [7.504, 4.574, 10.324], [1.025, 6.351, 10.964], [0.204, 8.68, 6.37], [4.5, 8.029, 11.786], [9.065, 0.617, 13.994], [1.373, 1.206, 12.125], [0.981, 7.774, 10.209], [4.457, 6.346, 7.439], [9.31, 0.87, 12.406], [3.989, 6.59, 11.153], [7.862, 9.688, 6.54], [9.864, 2.401, 6.283], [0.555, 5.096, 10.052], [4.021, 10.445, 8.479], [7.293, 3.114, 5.872], [2.915, 6.08, 5.346], [0.787, 3.495, 9.876], [3.371, 5.82, 8.502], [4.822, 3.277, 6.79], [7.117, 3.914, 8.9], [9.0, 8.457, 9.909], [1.555, 5.878, 6.236], [6.82, 5.83, 11.123], [3.652, 4.265, 8.919], [3.831, 10.454, 5.359], [1.917, 5.953, 7.817], [3.85, 1.557, 8.569], [6.113, 4.17, 6.318], [2.412, 2.445, 12.047], [6.912, 6.946, 9.916], [9.726, 6.486, 14.68], [8.377, 1.845, 14.802], [1.891, 1.73, 6.212], [5.171, 9.845, 7.498], [2.163, 3.221, 10.678], [8.015, 0.734, 7.028], [0.844, 2.901, 6.717], [0.456, 6.731, 13.689], [9.223, 9.119, 5.862], [2.683, 10.059, 7.644], [0.941, 3.118, 8.33], [0.006, 8.902, 9.567], [7.488, 8.353, 9.38], [2.395, 0.167, 6.157], [2.51, 6.164, 11.704], [5.427, 10.289, 12.411], [8.362, 2.306, 6.849], [0.18, 10.364, 10.242], [4.749, 7.971, 5.44], [0.517, 7.113, 5.979], [4.431, 6.442, 5.825], [1.205, 8.194, 13.77], [0.293, 8.938, 7.977], [10.202, 2.485, 10.544], [5.069, 9.499, 5.899], [10.122, 5.846, 17.516], [5.803, 2.724, 19.272], [8.467, 1.076, 18.123], [3.224, 9.761, 21.643], [4.341, 8.013, 21.932], [5.706, 1.01, 23.404], [9.708, 4.499, 19.788], [3.222, 6.266, 21.644], [4.339, 1.012, 21.929], [0.441, 8.352, 16.409], [7.027, 4.364, 19.302], [7.005, 9.755, 23.033], [3.224, 2.764, 21.642], [1.78, 4.234, 19.2], [8.474, 6.259, 21.644], [5.75, 2.756, 21.446], [8.149, 1.006, 23.455], [7.537, 4.657, 15.793], [8.399, 4.498, 17.747], [1.756, 9.76, 23.037], [3.606, 7.977, 17.875], [2.9, 4.514, 23.456], [2.186, 6.521, 18.213], [4.593, 4.478, 19.833], [8.149, 4.504, 23.454], [4.339, 4.514, 21.93], [8.154, 8.008, 23.461], [7.001, 2.755, 23.03], [4.432, 0.841, 13.722], [7.213, 10.109, 17.46], [4.7, 9.727, 17.647], [1.753, 2.762, 23.032], [6.786, 9.507, 15.52], [0.457, 4.512, 23.406], [8.476, 9.755, 21.643], [0.546, 9.856, 19.331], [7.891, 7.862, 15.998], [9.593, 8.007, 21.935], [9.589, 4.507, 21.93], [0.504, 9.75, 21.452], [7.004, 6.256, 23.033], [9.749, 1.052, 19.844], [6.029, 9.769, 19.285], [2.905, 8.014, 23.463], [3.304, 0.764, 18.028], [7.726, 6.328, 18.056], [4.181, 2.713, 17.903], [4.546, 0.919, 19.766], [5.752, 9.754, 21.448], [5.712, 8.008, 23.406], [3.418, 4.685, 18.187], [4.666, 8.015, 19.748], [5.707, 4.51, 23.404], [1.753, 6.262, 23.036], [9.68, 2.754, 17.776], [0.5, 2.756, 21.448], [2.264, 10.839, 16.387], [0.418, 2.808, 19.37], [5.751, 6.257, 21.448], [2.905, 7.912, 15.955], [0.502, 6.256, 21.45], [1.581, 5.764, 14.39], [2.722, 4.626, 16.292], [2.9, 1.013, 23.454], [8.473, 2.755, 21.64], [5.568, 8.217, 14.735], [0.462, 8.007, 23.411], [0.458, 1.012, 23.405], [7.09, 1.077, 19.589], [6.202, 6.379, 19.352], [7.217, 8.208, 19.446], [9.59, 1.006, 21.93], [4.659, 3.111, 14.631], [-0.298, 7.978, 19.613], [3.28, 4.428, 14.477], [3.905, 1.938, 12.178], [4.81, 6.238, 17.837], [1.379, 9.552, 15.257], [7.058, 2.598, 17.456], [8.117, 9.828, 14.139], [9.734, 10.006, 17.866], [8.919, 7.96, 17.661], [0.027, 10.712, 14.674], [6.708, 2.753, 15.433], [3.103, 9.913, 14.111], [0.006, 6.373, 12.201], [4.231, 5.873, 13.905], [2.352, 9.334, 18.715], [3.817, 7.885, 14.086], [0.531, 6.049, 19.361], [1.672, 1.255, 19.058], [2.154, 3.41, 13.337], [7.745, 6.35, 14.602], [1.152, 6.424, 16.306]]}, "run_times": ["melt and quench of 2 cells with the learned potential PET-MAD, 64 runs (166 atoms): 2,144 to 5,477 s each on 4 vCPUs (AMD EPYC, Intel Xeon).", "r²SCAN relaxation, 127 runs (166 atoms): 121 to 1,001 s each on 16 vCPUs (AMD EPYC, Intel Xeon).", "HSE06 single point, 4 runs (166 atoms): 422 to 528 s each on 16 vCPUs (AMD EPYC)."]}